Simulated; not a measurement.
{"formula": "CuGaS2", "space_group": "Pmn2_1", "property": "Raman spectrum", "method": {"name": "harmonic modes at Γ, from force constants by perturbation theory in r²SCAN", "program": "The DFT code, with our own scripts for the modes and their symmetries", "known_error": "In our tests on 8 metals, half of 23 measured Raman lines were met within 2.1%, but three were 13 to 15% off."}, "notes": ["Only a few kinds of bond are examined in naming a mode's motion, so it may also stretch others.", "The lines' areas aren't calculated.", "The k-points can move a metal's low modes far: in our tests a denser mesh raised one by half in one metal, and made a large imaginary one real in another.", "The remaining notes are on the crystal's structure and ground state.", "r²SCAN puts Cu's and Ag's filled d levels too high, so such a compound's gap is typically 0.6 to 1.1 eV too narrow, and can close."], "caution": "Some of these results are doubtful; see the notes after them.", "structure": {"cell": {"a": 3.779, "b": 7.498, "c": 5.306}, "sites": [["Cu", "2a", 0, 0.1221, 0], ["Ga", "2a", 0, 0.6395, 0.0328], ["S", "2a", 0, 0.3724, 0.2639], ["S", "2a", 0, 0.8817, 0.2641]], "relaxed_in": "r²SCAN", "starting_structure": "a calculated one from the Alexandria database"}, "values": {"lines_allowed_by_symmetry": 21, "strongest_line_cm-1": null, "strongest_line_percent_of_area": null, "strongest_line_efficiency_1e-9_per_cm_per_sr": null, "total_efficiency_1e-9_per_cm_per_sr": null, "lines": [{"frequency_cm-1": 68, "symmetry": "A2", "kinetic_energy_and_motion": "Cu 76%, S 22%"}, {"frequency_cm-1": 72, "symmetry": "B1", "kinetic_energy_and_motion": "Cu 40%, Ga 37%, S 23%"}, {"frequency_cm-1": 83, "symmetry": "A1", "kinetic_energy_and_motion": "Cu 71%, Ga 18%"}, {"frequency_cm-1": 92, "symmetry": "A2", "kinetic_energy_and_motion": "Ga 84%"}, {"frequency_cm-1": 92, "symmetry": "B2", "kinetic_energy_and_motion": "Cu 69%, Ga 20%"}, {"frequency_cm-1": 101, "symmetry": "A1", "kinetic_energy_and_motion": "Cu 46%, Ga 41%"}, {"frequency_cm-1": 147, "symmetry": "B2", "kinetic_energy_and_motion": "Cu 67%, Ga 21%"}, {"frequency_cm-1": 147, "symmetry": "A1", "kinetic_energy_and_motion": "Ga 50%, Cu 30%, S 20%"}, {"frequency_cm-1": 177, "symmetry": "B2", "kinetic_energy_and_motion": "Ga 52%, Cu 26%, S 21%"}, {"frequency_cm-1": 249, "symmetry": "A1", "kinetic_energy_and_motion": "S 84%; stretches Cu–S"}, {"frequency_cm-1": 257, "symmetry": "B1", "kinetic_energy_and_motion": "S 68%, Ga 16%, Cu 16%; stretches Cu–S and Ga–S"}, {"frequency_cm-1": 265, "symmetry": "B2", "kinetic_energy_and_motion": "S 73%, Ga 22%; stretches Cu–S"}, {"frequency_cm-1": 268, "symmetry": "A1", "kinetic_energy_and_motion": "S 80%, Cu 15%; stretches Cu–S"}, {"frequency_cm-1": 274, "symmetry": "A2", "kinetic_energy_and_motion": "S 80%; stretches Ga–S and Cu–S"}, {"frequency_cm-1": 282, "symmetry": "B1", "kinetic_energy_and_motion": "S 77%; stretches Ga–S and Cu–S"}, {"frequency_cm-1": 296, "symmetry": "A2", "kinetic_energy_and_motion": "S 83%; stretches Cu–S and Ga–S"}, {"frequency_cm-1": 308, "symmetry": "B2", "kinetic_energy_and_motion": "S 87%; stretches Cu–S"}, {"frequency_cm-1": 322, "symmetry": "B2", "kinetic_energy_and_motion": "S 90%; stretches Ga–S"}, {"frequency_cm-1": 328, "symmetry": "A1", "kinetic_energy_and_motion": "S 87%; stretches Ga–S"}, {"frequency_cm-1": 403, "symmetry": "B2", "kinetic_energy_and_motion": "S 74%, Ga 26%; stretches Ga–S"}, {"frequency_cm-1": 411, "symmetry": "A1", "kinetic_energy_and_motion": "S 73%, Ga 27%; stretches Ga–S"}], "optical_modes_by_where_symmetry_allows_them": {"Raman": "4A2", "Raman and infrared": "7A1 + 3B1 + 7B2"}}, "ground_state": {"method": "r²SCAN", "program": "dft", "energy_above_hull_meV_per_atom": 82, "magnetic_order": "none"}, "notes_on_the_results": {"notes": ["In r²SCAN the crystal has no gap, so any laser would be in resonance.", "A separate calculation of its harmonic spectrum, by frozen waves, found no imaginary mode at its own wavevectors.", "The remaining notes are on the crystal's structure and ground state.", "The crystal lies 82 meV per atom above another structure of this formula, a measured one (COD 9009886) in space group I-42d."]}, "run_times": {"this_property": ["r²SCAN DFPT Γ-point phonons with their ground state (8 atoms, 600 k-points): 12 min on 16 vCPUs (AMD EPYC)."]}}